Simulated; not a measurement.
{"formula": "Li3Al2", "space_group": "R-3m", "property": "relaxed structure and ground state", "method": {"name": "vdW-DF3-opt2", "program": "VASP 6.6.1", "in_general": "The crystal is relaxed with density functional theory in VASP, a plane-wave PAW code, using vdW-DF3-opt2, a nonlocal van der Waals functional, with spin. DFT starts from a learned potential's guess (PET-MAD or PET-OMat) where that lies near the starting structure, and from the starting structure too where the guess goes far. A few collinear magnetic orders are tried wherever a moment survives, and the relaxation keeps the starting symmetry unless such an order lowers it. All this is at 0 K, for perfectly ordered crystals, without zero-point energy, spin–orbit coupling or a Hubbard U. VASP gives the energies, forces and stresses, and our own optimiser moves the atoms and the cell, with the stress corrected for the finite cutoff."}, "values": {"volume_Å3_per_atom": 15.91, "density_g_per_cm3": 1.56, "formation_energy_eV_per_atom": -0.206, "band_gap_eV": 0.0, "magnetic_order": "none"}, "structure": {"cell": {"a": 4.441, "c": 13.973}, "sites": [["Li", "3a", 0, 0, 0], ["Li", "6c", 0, 0, 0.4026], ["Al", "6c", 0, 0, 0.1982]], "relaxed_in": "vdW-DF3-opt2", "starting_structure": "a calculated one from the Materials Project", "before_relaxation": {"space_group": "R-3m", "cell": {"a": 4.434, "c": 14.119}, "sites": [["Li", "3a", 0, 0, 0], ["Li", "6c", 0, 0, 0.4022], ["Al", "6c", 0, 0, 0.1964]]}}, "notes_on_the_results": {"notes": ["Relaxed Li₃Al₂: space group R-3m, 5 atoms in the primitive cell, 15.91 Å³ per atom, 1.56 g/cm³", "Neighbours: Li1 has 6 Li at 2.74 Å and 8 Al (2 at 2.77 and 6 at 3.18 Å). Li2 has 7 Li (1 at 2.72, 3 at 2.74 and 3 at 3.21 Å) and 7 Al (3 at 2.72, 1 at 2.86 and 3 at 3.13 Å). Al has 3 Al at 2.71 Å and 11 Li at 2.72 to 3.18 Å.", "Formation energy: −0.206 eV per atom, from bcc Li (space group Im-3m) and fcc Al (space group Fm-3m).", "Magnetism: no moments survive from a start with parallel spins.", "Band gap (vdW-DF3-opt2): none, so it is a metal. The density of states at the Fermi level, averaged over about 0.1 eV, is 0.20 per eV per atom."]}, "run_times": {"this_calculation": ["VASP, vdW-DF3-opt2 single point, 2 runs (5 atoms): 15 s (4×4×4 k-mesh, spin-polarised, light settings) and 18 s (675 k-points) on 16 vCPUs (AMD EPYC).", "The learned potential PET-OMat, finite-difference Hessian to precondition DFT's relaxation, 2 runs (5 atoms): 7 to 9 s each on 4 vCPUs (AMD EPYC).", "VASP, vdW-DF3-opt2 relaxation, 2 runs (5 atoms): 38 s (245 k-points, 4 steps) and 42 s (675 k-points, 3 steps) on 16 vCPUs (AMD EPYC).", "VASP, vdW-DF3-opt2 single point with band energies (5 atoms, 675 k-points, bands at 165 k-points): 28 s on 16 vCPUs (AMD EPYC).", "Together these used 39 vCPU-minutes."]}}